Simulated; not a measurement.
{"formula": "AgSCN", "space_group": "C2/c", "property": "effective masses", "method": {"name": "r²SCAN without spin–orbit coupling or phonons, as the bare bands' conductivity masses, averaged over each edge's carriers at 300 K", "program": "The DFT code and BoltzTraP2 26.3.1", "known_error": "In our tests against HSE06 with spin–orbit coupling, r²SCAN's mean masses were 8% off for the electrons of 12 semiconductors and 13% off for the holes of nine, which were mostly too light."}, "notes": ["A carrier's mass is the harmonic mean over directions.", "The distance to the next band is the least at one k-point, among the states within 0.1 eV of the edge.", "Coordinates of k are in the reciprocal axes of the conventional cell.", "The remaining notes are on the crystal's structure and ground state.", "r²SCAN puts Cu's and Ag's filled d levels too high, so such a compound's gap is typically 0.6 to 1.1 eV too narrow, and can close."], "values": {"electron_mass_mₑ": 1.3, "electron_masses_by_direction_mₑ": {"along b": 0.68, "along c": 1.8, "normal to the bc plane": 3.8}, "electron_density_of_states_mass_mₑ": 2.0, "effective_density_of_conduction_states_at_300_K_per_cm3": 6.9e+19, "conduction_bottom_at": "Γ", "distance_to_the_next_conduction_band_eV": 0.16, "hole_mass_mₑ": 1.4, "hole_masses_by_direction_mₑ": {"along b": 0.88, "at 36° from c": 1.4, "at 36° from the normal to the bc plane": 3.6}, "hole_density_of_states_mass_mₑ": 2.2, "effective_density_of_valence_states_at_300_K_per_cm3": 8e+19, "valence_top_at": "near k = (0.9, 0, −0.05)", "distance_to_the_next_valence_band_eV": 0.18}, "structure": {"cell": {"a": 8.751, "b": 8.066, "c": 8.129, "beta": 94.13}, "sites": [["Ag", "8f", 0.0955, 0.1426, 0.0996], ["C", "8f", 0.1426, 0.3936, 0.6103], ["N", "8f", 0.0574, 0.2978, 0.5478], ["S", "8f", 0.239, 0.0314, 0.8024]], "relaxed_in": "r²SCAN", "starting_structure": "a measured one from the Crystallography Open Database"}, "ground_state": {"method": "r²SCAN", "program": "dft", "energy_above_hull_meV_per_atom": 268, "magnetic_order": "none"}, "run_times": {"this_property": ["r²SCAN single point with band energies, 6 runs (16 atoms, 32 k-points): from 7 s (bands at 57 k-points) to 38 s (bands at 320 k-points) on 16 vCPUs, summing to 2.2 min.", "r²SCAN single point with band energies (16 atoms, 32 k-points, bands at 1 k-point): 8 s on 4 vCPUs (Intel Xeon).", "BoltzTraP2, band interpolation and Boltzmann transport (16 atoms, 5 bands, 633 irreducible k-points): 30 s on 4 vCPUs (Intel Xeon).", "Together these used 38 vCPU-minutes."]}}